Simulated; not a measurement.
{"formula": "KGaUCl6", "space_group": "P-31c", "property": "Bader charges", "method": {"name": "r²SCAN+U (U = 1 eV on uranium), with Bader's analysis of the density", "program": "our DFT code", "known_error": "In our tests on over 100 crystals, our DFT code's and VASP's mean charges of an element differed by 0.01 e in the median, and by about 0.3 e at most, in perchlorates, where our DFT code's match a calculation with all the electrons."}, "notes": ["A Bader charge is not an oxidation state: in a salt it's usually smaller, and in an alloy it also counts how the atoms share the space.", "Our own script averages the atoms' charges, and gives any maximum of the density on a bond between two like atoms of a non-metal or metalloid to those atoms.", "The values leave out spin–orbit coupling.", "The remaining notes are on the crystal's structure and ground state.", "The ground state's moments on uranium are the spins alone, without the orbital moments that spin–orbit coupling brings. The real moments on uranium, and their order, may be quite different, or they may vanish.", "In our tests on UO₂, CeO₂ and CeF₃, the gap in r²SCAN+U was about 1 to 3 eV too narrow (against the measured gaps in Chen and Kaltsoyannis, J. Phys. Chem. C 126, 11426, 2022; Lukens et al., Chemical Science, 2023; and Itoh et al., Journal of Luminescence, 2009).", "With spin–orbit coupling a gap in r²SCAN+U is usually too narrow, so it needn't be nearer the real one than the gap without.", "r²SCAN+U can choose the wrong magnetic order, or give one to a crystal that really has none."], "caution": "The crystal's structure or ground state is in some doubt; see the notes after the results.", "values": {"mean_charges_e": {"K": 0.89, "Ga": 0.77, "U": 2.44, "Cl": -0.68}, "mean_basin_volumes_Å3": {"K": 22.8, "Ga": 24.4, "U": 19.1, "Cl": 36.6}}, "structure": {"cell": {"a": 7.425, "c": 12.717}, "sites": [["K", "2b", 0, 0, 0], ["Ga", "2c", "1/3", "2/3", 0.25], ["U", "2d", "2/3", "1/3", 0.25], ["Cl", "12i", 0.0359, 0.3801, 0.6316]], "relaxed_in": "r²SCAN+U (U = 1 eV on uranium)", "starting_structure": "a calculated one from the Alexandria database"}, "ground_state": {"method": "r²SCAN+U", "program": "our DFT code", "energy_above_hull_meV_per_atom": 118, "magnetic_order": "ferromagnetic", "kind_of_order_is_decided_in_this_method": false}, "notes_on_the_results": {"notes": ["The basins leave out 6% of the cell, where the density is under 0.001 electrons per bohr³.", "The remaining notes are on the crystal's structure and ground state.", "The magnetic order is undecided, since the lowest states are too close to rank with confidence. The spins lie 7.4 Å or more apart and hardly couple, so they would be paramagnetic at all but the lowest temperatures."]}, "run_times": {"this_property": ["Our DFT code, r²SCAN+U single point with Bader charges (18 atoms, 75 k-points, spin-polarised): 12 s on 16 vCPUs (AMD EPYC)."]}}